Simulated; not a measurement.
{"formula": "Mg6CdZnO8", "space_group": "P4/mmm", "property": "large polarons", "method": {"name": "r²SCAN, by Fröhlich's model and Feynman's solution of it, from the band masses, the Born charges and the vibrations at Γ", "program": "dft", "known_error": "In our tests on six simple semiconductors and halides, the electrons' coupling lay within 20% of the value that follows from measurements in five (listed by Devreese, arXiv:cond-mat/0004497) and was half of it in CuCl (whose measured phonon we took from memory), and holes, edges of d or f bands and compounds of Pb, Bi or Po weren't tested."}, "notes": ["Masses are in electron masses, at the polar phonons' energy from each band edge, and α is the Fröhlich coupling. The model leaves out short-range forces, which can trap a carrier whatever its α.", "The remaining notes are on the crystal's structure and ground state.", "The gap of an oxide of Zn, Cd, In or tetravalent Sn in r²SCAN is often half the real one."], "values": {"electron_frohlich_coupling": 1.61, "electron_polaron_binding_meV": 123, "electron_polaron_mass_m_e": 0.4, "hole_frohlich_coupling": null, "hole_polaron_binding_meV": null, "hole_polaron_mass_m_e": null, "mean_longitudinal_polar_phonon_meV": 75}, "structure": {"cell": {"a": 4.32, "c": 8.57}, "sites": [["Mg", "1a", 0, 0, 0], ["Mg", "1b", 0, 0, 0.5], ["Mg", "4i", 0, 0.5, 0.2565], ["Cd", "1c", 0.5, 0.5, 0], ["Zn", "1d", 0.5, 0.5, 0.5], ["O", "2e", 0, 0.5, 0.5], ["O", "2f", 0, 0.5, 0], ["O", "2g", 0, 0, 0.25], ["O", "2h", 0.5, 0.5, 0.2651]], "relaxed_in": "r²SCAN", "starting_structure": "a calculated one from the Materials Project"}, "ground_state": {"method": "r²SCAN", "program": "dft", "energy_above_hull_meV_per_atom": 79, "magnetic_order": "none"}, "notes_on_the_results": {"notes": ["ε∞ is 3.51 and ε₀ is 14.5, and 1/ε∞ − 1/ε₀, as a mean over directions, is 0.216. The longitudinal polar modes that screen most lie between 62 and 85 meV.", "Electrons: the conductivity mass is 0.30, and α uses ⟨√m⟩² = 0.30. Summed over the polar modes, α is 1.61, and with a mean phonon of 75 meV the length √(ħ/2mω) is 13.1 Å. The polaron is bound by 123 meV, and its mass is 0.40.", "Holes: the conductivity mass is 0.71, and α uses ⟨√m⟩² = 0.95. Summed over the polar modes, α is 2.84, and with a mean phonon of 75 meV the length √(ħ/2mω) is 7.3 Å. The polaron is bound by 221 meV, and its mass is 2.0. With the band's anisotropy, the coupling is taken to add to the polaron's mass as α = 4.22 would in a round band. By direction and band, the masses run from about 0.44 to 16 or more, so one mass stands for them only roughly. None of these numbers for the holes counts as a value, since in r²SCAN another valley, or a flat stretch of the band, lies within 0.05 eV of their edge, and the model leaves that out."]}, "run_times": {"this_property": ["r²SCAN DFPT Γ-point phonons, permittivity and Born charges with their ground state (16 atoms, 64 k-points, further k-points of its own for the field's response): 37 s on 16 vCPUs (AMD EPYC).", "r²SCAN single point with band energies, 4 runs (16 atoms, 64 k-points): from 8 s (bands at 3 k-points) to 14 s (bands at 49 k-points) on 4 vCPUs (AMD EPYC), summing to 44 s.", "Together these used 13 vCPU-minutes."]}}